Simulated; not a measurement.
{"formula": "Ba12IrAg6", "space_group": "R-3", "property": "orbital make-up of the electronic states", "method": {"name": "r²SCAN, with Löwdin's projections of the states", "program": "our DFT code", "known_error": "In our tests on 61 crystals, our DFT code and VASP agreed within 0.05 eV on a centre and 1 point on a share nine times in ten, but another choice of orbitals often changes a share by 10 to 60% of itself, and typically moves a centre by 0.1 eV, or by 0.3 for an early metal's d and 0.7 for a metal's p."}, "notes": ["Our DFT code projects the states on free atoms' orbitals, made orthogonal by Löwdin's method, and our own script averages over energy, so counts and shares are approximate.", "A shell's centre is the mean energy of the middle 80% of its filled states, over all its element's atoms, and its marks are the means around their 10% and 90% points. Its count includes its share of the bonds, so a formally empty shell has one too.", "Energies are from the Fermi level, and states are counted down to −12 eV, or −17 for Ba 5p. A shell may have gaps between its marks, so its centre is a mean and needn't be a level. Weight in a distant band can pull a mark far out, and the centre too.", "Densities of states are of both spins, and are converged to about 5%, except beside narrow peaks and in dips. Those at the Fermi level are averaged over about 0.1 eV, so beside a steep edge they take in its tail.", "The rest of the states lies in shells that aren't named, such as most elements' outer s, or in no orbital, as between the atoms. Most metals' empty p shells aren't projected on, so their neighbours' counts and shares take in part of that weight.", "The empty d shell of Ba is projected on for the shares, and not for the counts.", "The d shell of Ba is wide enough to take in part of the neighbours' states, so its weight at the Fermi level can be too high.", "These states are calculated without spin–orbit coupling, which would split Ba 5p and Ir 5d."], "structure": {"cell": {"a": 14.639, "c": 13.968}, "sites": [["Ba", "18f", 0.0272, 0.217, 0.3953], ["Ba", "18f", 0.0429, 0.1913, 0.8828], ["Ir", "3a", 0, 0, 0], ["Ag", "18f", 0.047, 0.2688, 0.6447]], "relaxed_in": "r²SCAN", "starting_structure": "a calculated one from the Alexandria database"}, "values": {"filled_shells": {"Ba 5p": {"electrons_per_atom": 6.0, "centre_eV": -14.6, "lower_mark_eV": -14.9, "upper_mark_eV": -14.3}, "Ir 5d": {"electrons_per_atom": 8.9, "centre_eV": -2.22, "lower_mark_eV": -2.5, "upper_mark_eV": -2.0}, "Ag 4d": {"electrons_per_atom": 9.9, "centre_eV": -5.12, "lower_mark_eV": -5.2, "upper_mark_eV": -5.1}}, "states_at_the_fermi_level_per_eV_per_atom": 0.66, "mean_states_per_eV_per_atom_in_ranges_from_the_fermi_level": {"−1.5 to 0 eV": 0.53, "−0.3 to 0 eV": 0.4, "0 to 0.3 eV": 1.12, "0 to 1.5 eV": 1.37}, "shares_at_the_fermi_level_percent": {"Ba 5d": 71, "Ag 4d": 1, "Ir 5d": 1, "the rest": 28}, "states_at_the_fermi_level_per_eV_per_atom_of_its_element": {"Ba 5d": 0.75, "Ir 5d": 0.073, "Ag 4d": 0.016}}, "ground_state": {"method": "r²SCAN", "program": "our DFT code", "energy_above_hull_meV_per_atom": 54, "magnetic_order": "none"}, "notes_on_the_results": {"notes": ["Within 1.5 eV of the Fermi level the density of states, per eV and atom and averaged over about 0.1 eV, is highest (1.64) at +0.80 eV. Unaveraged, it is under 0.002, as in a gap or a very light band, from about −1.94 to −1.24 eV."]}, "run_times": {"this_property": ["Our DFT code, r²SCAN single point with density of states, 2 runs (19 atoms, 4×4×4 k-mesh, 7×7×7 k-mesh for the density of states): 81 to 85 s each on 16 vCPUs (Intel Xeon).", "Of these, the runs added for the analysis of the shells (methods run: r²SCAN) used 23 vCPU-minutes.", "Of these, the runs added for the analysis of the Fermi level (methods run: r²SCAN) used 22 vCPU-minutes.", "A calculation may also rest on runs that weren't added for it."]}}